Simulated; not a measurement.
{"formula": "PrTaO4", "space_group": "P2_1/c", "property": "lattice thermal conductivity", "of": {"temperature_K": 300}, "method": {"name": "the phonons' Boltzmann equation with three-phonon, four-phonon and isotope scattering, and wave-like tunnelling between branches, on forces from r²SCAN", "program": "Our DFT code, phono3py 4.13 and FourPhonon 1.3, with our own scripts for the force constants", "known_error": "In our test of r²SCAN near 300 K on 44 crystals that are bonded in three dimensions, it lay typically 13% above single crystals' measured values and 50% above polycrystals', and one in ten was off by a factor of 2."}, "notes": ["The crystal is taken as perfectly ordered, and any mixing of its elements on one kind of site, as in a solid solution, would usually lower the conductivity, and greatly if their masses differ widely.", "The conductivity is a mean over directions, for the perfect lattice as it is at 0 K, whether or not that survives to this temperature.", "The force constants were fitted to the forces in 70 randomly displaced supercells, with Born charges found by perturbation theory in our DFT code with r²SCAN.", "The strongest bonds set the cubic forces' share, which says little of a loosely held atom.", "The carriers' medians are weighted by the heat that each mode carries, and that of the free path needn't be the product of the other two. These medians follow whichever modes still carry the heat, so more scattering can raise them.", "The carriers' speed along a direction is only its part that way, and the figures that name no direction are of the mean.", "Branches are counted from the lowest at each wavevector.", "The phonons' mesh has 225 wavevectors, and a listed mode's share of the heat is that of all its equivalent wavevectors together. The modes nearest Γ also stand for the longer waves that the mesh misses, so their shares, and those of the lowest frequencies, depend on the mesh.", "Tunnelling between branches is in the conductivity, and is left out of the shares of the heat and of the medians.", "The 4f levels of Pr, which scatter phonons and hold heat in a real crystal, are left out.", "Wavevectors q are in the reciprocal axes of the conventional cell.", "Our tests of these vibrations against measurement had no crystal with a partly filled 4f shell in the core.", "The values leave out spin–orbit coupling.", "The remaining notes are on the crystal's structure and ground state.", "A real form can lie above another if it is made at high pressure or temperature. DFT can also misrank two forms, as r²SCAN puts rutile above anatase, and hcp Co above bcc.", "Pr is calculated as trivalent, with its 4f electrons held in the core, so their moment and levels are left out. Its PAW file is pslibrary's, regenerated with an added f projector that was set by agreement with VASP.", "Pr's filled 4f level can really lie above the anions' bands, and narrow the gap greatly.", "The gap in r²SCAN is usually too narrow, unless a real 4f level lies inside it.", "The ground state's values with spin–orbit coupling are our DFT code's without it, plus the changes that VASP finds in r²SCAN, since our DFT code can't add it with our PAW files that hold 4f electrons in the core."], "caution": "The crystal's structure or ground state is in some doubt; see the notes after the results.", "structure": {"cell": {"a": 7.638, "b": 5.536, "c": 7.766, "beta": 100.51}, "sites": [["Pr", "4e", 0.1544, 0.2236, 0.4008], ["Ta", "4e", 0.334, 0.7324, 0.195], ["O", "4e", 0.1176, 0.5161, 0.17], ["O", "4e", 0.1684, 0.5107, 0.6321], ["O", "4e", 0.3336, 0.6562, 0.9457], ["O", "4e", 0.443, 0.0896, 0.7946]], "relaxed_in": "r²SCAN", "starting_structure": "a calculated one from the Materials Project"}, "values": {"conductivity_W_per_m_K": 2.9, "conductivity_by_axis_W_per_m_K": {"a": 1.8, "b": 2.9, "c": 4.2}, "isotopically_pure_conductivity_W_per_m_K": 2.9, "conductivity_in_100_nm_grains_W_per_m_K": 2.4, "conductivity_by_axis_within_one_100_nm_grain_W_per_m_K": {"a": 1.6, "b": 2.3, "c": 3.4}, "frequency_below_which_heat_is_carried_in_100_nm_grains_cm-1": {"50%": 78, "90%": 315}, "percent_of_heat_by_the_lowest_three_branches_in_100_nm_grains": 43, "lattice_thermal_diffusivity_mm2_per_s": 1.2, "isochoric_heat_capacity_MJ_per_m3_K": 2.4, "heat_carriers": {"median_free_path_nm": 9.6, "median_speed_km_per_s": 2.5, "median_lifetime_ps": 3.7, "percent_of_heat_capacity_that_carries_half_the_heat": 1.4}, "heat_carriers_along_the_best_direction": {"median_speed_km_per_s": 2.3, "median_lifetime_ps": 3.6, "percent_of_heat_capacity_that_carries_half_the_heat": 0.75}, "heat_carriers_along_the_worst_direction": {"median_speed_km_per_s": 1.4, "median_lifetime_ps": 3.3, "percent_of_heat_capacity_that_carries_half_the_heat": 1.0}, "frequency_below_which_heat_is_carried_cm-1": {"50%": 65, "90%": 259}, "percent_of_heat_by_frequency_cm-1": {"0 to 50": 37, "50 to 100": 29, "100 to 150": 15, "150 to 200": 6, "200 to 250": 2, "250 to 300": 2, "300 to 350": 2, "350 to 400": 2, "400 to 450": 1, "over 450": 4}, "percent_of_heat_by_branch": {"1": 13, "2": 25, "3": 15, "4": 5, "5": 5, "6": 2, "7 to 72": 36}, "modes_that_carry_the_most_heat": [{"branch": 2, "at": "q = (0, 0, 1/5)", "equivalent_wavevectors": 2, "frequency_cm-1": 35, "speed_km_per_s": 3.8, "lifetime_ps": 34, "percent_of_heat": 4.7}, {"branch": 2, "at": "q = (0, 1/9, 0)", "equivalent_wavevectors": 2, "frequency_cm-1": 24, "speed_km_per_s": 3.4, "lifetime_ps": 51, "percent_of_heat": 4.1}, {"branch": 3, "at": "q = (0, 1/9, 0)", "equivalent_wavevectors": 2, "frequency_cm-1": 40, "speed_km_per_s": 5.7, "lifetime_ps": 19, "percent_of_heat": 4.1}, {"branch": 3, "at": "q = (0, 0, 1/5)", "equivalent_wavevectors": 2, "frequency_cm-1": 53, "speed_km_per_s": 5.8, "lifetime_ps": 9.7, "percent_of_heat": 3.2}, {"branch": 1, "at": "q = (0, 0, 1/5)", "equivalent_wavevectors": 2, "frequency_cm-1": 23, "speed_km_per_s": 2.5, "lifetime_ps": 43, "percent_of_heat": 2.7}, {"branch": 2, "at": "q = (1/5, 1/9, 0)", "equivalent_wavevectors": 4, "frequency_cm-1": 33, "speed_km_per_s": 2.9, "lifetime_ps": 19, "percent_of_heat": 2.5}, {"branch": 2, "at": "q = (0, 1/9, 1/5)", "equivalent_wavevectors": 4, "frequency_cm-1": 37, "speed_km_per_s": 3.1, "lifetime_ps": 15, "percent_of_heat": 2.3}, {"branch": 3, "at": "q = (1/5, 0, −1/5)", "equivalent_wavevectors": 2, "frequency_cm-1": 60, "speed_km_per_s": 5.3, "lifetime_ps": 8.1, "percent_of_heat": 2.1}], "heat_capacity_weighted_anharmonic_linewidth_percent_of_frequency": 2.9, "cubic_forces_at_classical_thermal_displacements_percent_of_harmonic": 14, "four_phonon_percent_of_heat_carrying_phonons_scattering": 11, "tunnelling_percent_of_conductivity": 18}, "ground_state": {"method": "r²SCAN", "program": "our DFT code", "energy_above_hull_meV_per_atom": 14, "magnetic_order_without_4f_moments": "none"}, "notes_on_the_results": {"notes": ["The conductivity would be 11% higher without four-phonon scattering, and 2% lower in the relaxation-time approximation.", "Our own correction for the longest sound waves, which phono3py's mesh samples poorly, gives 12% of the conductivity.", "The grains' walls are taken to scatter every phonon. The conductivity in grains includes 0.54 W/(m K) of tunnelling, which was calculated again with the walls' scattering added to the modes' widths. The values by axis within one grain include tunnelling.", "Tunnelling isn't calculated again for the mean values without four-phonon scattering and with one isotope of each element, but is held at 0.53 W/(m K).", "By the fitted force constants, the lowest optical mode at Γ is 50 cm⁻¹, moving the atoms mostly along c, with 92% of its kinetic energy on Ta; and the lowest mode of the waves that double the cell, at q = (1/2, 0, 0), is 15 cm⁻¹, moving the atoms mostly along b, with 47% of its kinetic energy on Ta, 39% on Pr and 14% on O. Under 40 cm⁻¹ the fit can be off by tens of cm⁻¹, and can hide a weak instability. A mode can be low because its atoms are heavy, so these shares needn't show which atom is held most loosely.", "A separate calculation of its harmonic spectrum, by frozen waves, found no imaginary mode at its own wavevectors.", "The remaining notes are on the crystal's structure and ground state.", "The crystal lies 14 meV per atom above another structure of this formula, one built by analogy with a form of NdTaO₄, in space group P2/c."]}, "run_times": {"this_property": ["Drawing of randomly displaced supercells: 2 s on 4 vCPUs (AMD EPYC).", "Our DFT code, r²SCAN single point, 74 runs: from 11 s (96 atoms, 2 k-points) to 45 s (120 atoms, 2×2×2 k-mesh) on 16 vCPUs, summing to 23 min.", "Our DFT code, r²SCAN DFPT permittivity and Born charges with their ground state (24 atoms, 32 k-points, 256-point k-mesh for the field's response in a reduced basis): 4.7 min on 16 vCPUs (AMD EPYC).", "phono3py and FourPhonon, phonon Boltzmann transport with three-phonon scattering and randomly sampled four-phonon processes, after a fit of force constants to given forces (24 atoms, 225 three-phonon q-points): 7.0 min on 16 vCPUs (AMD EPYC).", "Together these used 9.4 vCPU-hours."]}}